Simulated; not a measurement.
{"formula": "LaFe4Sn6", "space_group": "I-42m", "property": "plasma frequency and Fermi velocity", "method": {"name": "r²SCAN", "program": "The DFT code and BoltzTraP2 26.3.1", "known_error": "In our tests on 28 metals, its plasma frequencies missed the measured ones by 13% in the median and were mostly too high, most of all in the magnets Fe and FeSn, at 1.7 and 2.6 times the measured."}, "notes": ["BoltzTraP2 interpolated the bands from 550 irreducible k-points. The sums over the Fermi surface are at 300 K, without spin–orbit coupling. The plasma frequency is Drude's, unscreened. All electrons are taken to have one mean free path λ, which isn't calculated. Correlations that make electrons heavier are left out.", "These are the figures of the magnetic order that is given, and can change much with that order.", "The remaining notes are on the crystal's structure and ground state.", "r²SCAN puts the magnetic metals Cr, Fe and Co too low in energy beside many of their compounds, so one that has been made can seem unstable, most of all where that element is among its competing phases. r²SCAN puts grey tin, the reference for Sn, about 0.1 eV per atom too far below white tin, the metal (against the real difference in Mehl et al., arXiv:2010.07168). So a metal's formation energy can be about 0.1 eV too high for each Sn atom, as our fit to measured intermetallics also finds, with a wide scatter. That changes its energy above the hull only where elemental Sn is a competing phase.", "r²SCAN can give a metal moments that are too large, or that the real one lacks, and can choose the wrong order."], "values": {"plasma_frequency_eV": 3.13, "rms_fermi_velocity_1e5_m_per_s": 4.59, "resistivity_times_mean_free_path_1e-16_ohm_m2": 26.4, "lowest_plasma_frequency_eV": 2.85, "highest_plasma_frequency_eV": 3.26, "resistivity_times_mean_free_path_along_best_axis_1e-16_ohm_m2": 25.7, "resistivity_times_mean_free_path_along_worst_axis_1e-16_ohm_m2": 28.0, "spin_polarisation_of_current_percent": 57}, "structure": {"cell": {"a": 7.01, "c": 9.464}, "sites": [["La", "2a", 0, 0, 0], ["Fe", "8i", 0.1465, 0.1465, 0.4336], ["Sn", "4c", 0, 0.5, 0], ["Sn", "8i", 0.1983, 0.1983, 0.7122]], "relaxed_in": "r²SCAN", "starting_structure": "a guess, made by putting other elements into another crystal's structure, and relaxing or resizing it with learned potentials"}, "ground_state": {"method": "r²SCAN", "program": "dft", "energy_above_hull_meV_per_atom": 137, "magnetic_order": "ferromagnetic"}, "notes_on_the_results": {"notes": ["The plasma frequency is 3.26 eV in the ab plane and 2.85 along c, with a root mean square of 3.13.", "The resistivity times λ is 25.7 × 10⁻¹⁶ Ω m² in the ab plane and 28.0 along c, with a harmonic mean of 26.4.", "The mean plasma frequency is 2.77 eV for the majority spin and 1.46 eV for the minority spin, which add in squares. In these sums the two spins have 0.19 and 0.18 states per eV and atom, with root-mean-square velocities of 5.65 and 3.08 × 10⁵ m/s. With one relaxation time, the current's spin polarisation is 57%, in favour of the majority spin."]}, "run_times": {"this_property": ["r²SCAN single point with band energies, 7 runs (11 atoms, 384 k-points, spin-polarised): from 24 s (bands at 102 k-points) to 3.9 min (bands at 550 k-points) on 16 vCPUs, summing to 11 min.", "BoltzTraP2, band interpolation and Boltzmann transport, 4 runs (11 atoms): from 5 s (10 bands, 40 irreducible k-points) to 10 s (11 bands, 219 irreducible k-points) on 4 vCPUs (AMD EPYC), summing to 30 s.", "Together these used 2.9 vCPU-hours."]}}